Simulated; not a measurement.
{"material": "amorphous SiO₂/largely crystalline HfO₂ with an oxide layer of 50% Mo and 50% Pr", "family": "dipole layers between amorphous silica and largely crystalline hafnia", "design": {"dopant": "Pr", "codopant": "Mo", "share": 50}, "added_cations_1e14_per_cm2": {"Mo": 3.63, "Pr": 3.63}, "method": "Learned potentials made this structure. NEP89 quenched the two films, and PET-MAD relaxed them, and then, with every mass set to 25 u, melted the middle of the stack at 5000 K, held it at 3200 K for 4.5 ps, cooled it to 1400 K in 9 ps and then to 100 K, and relaxed it. r²SCAN in our DFT code at 500 eV (PAW, Γ point, dipole correction) then relaxed it for up to 12 steps, towards 0.12 eV/Å. Atoms tagged 0 stayed where the potentials put them, and those tagged 2 moved as one body. The undoped stacks' and crystalline oxides' values were calculated beforehand in our DFT code, with the same PAW files. A threshold shift is the vacuum step of a blank, which is the same stack with a layer of HfO₂, less this stack's. The learned potential is poor for open 4f shells, so it melted La in place of Pr, and only the DFT relaxation tells the two apart. There Pr is trivalent, with its 4f electrons held in the core, so their levels are left out of the gap.", "check_against_measurements": "This method missed its check: for six elements, differences between mean shifts were 0.32 V off, where 0.25 was allowed and predicting no change gives 0.44. That supports a large change's direction, and not its size. The other quantities are unchecked. No measured shift was compared for Mo. No measured shift was compared for Pr.", "limits": "There is no silicon channel, gate metal or fixed charge, and the layer was put at the interface by hand. The potentials have no explicit long-range electrostatics. PET-MAD's energies favour large dipoles more than r²SCAN's do, so it probably exaggerates differences between layers. The slab's free faces can set its gap. The melt's height is fixed by an assumed volume for each oxide, which the added thickness mostly repeats.", "note": "This is one small glass. Its step scatters from glass to glass by 0.6 to 1.2 V, depending on the layer, so only the mean of many is a prediction. A state's shares are as our DFT code divides it among the atoms, and another division would give other shares.", "caution": "Some of these results are doubtful; see the notes after them.", "zero_of_the_shifts": "The blank only adds HfO₂ to HfO₂, which should shift nothing, yet its vacuum step lies 0.26 ± 0.05 V from that of the stack with no layer, for an unknown cause. So the zero of these shifts is unsure by about that much, and those from the blank were mostly more negative than the measured ones.", "threshold_shift_of_all_cells_V": {"mean": -0.447, "standard_error": 0.077, "cells": 127, "mean_from_the_stack_with_no_layer": -0.185}, "r2SCAN": {"vacuum_step_hafnia_less_silica_eV": -1.319, "slab_gap_eV": 2.791, "highest_filled_state_shares": {"Si": 0.03, "O": 0.95, "Hf": 0.01, "Pr": 0.01, "Mo": 0.0}, "lowest_empty_state_shares": {"Si": 0.0, "O": 0.4, "Hf": 0.07, "Pr": 0.01, "Mo": 0.52}, "threshold_shift_V": -0.207, "largest_force_left_eV_per_angstrom": 0.094, "dopants": {"Mo": {"effective_coordination_number": 4.19, "oxygen_bond_angstrom": 1.797, "share_of_its_oxygens_on_Si": 0.26, "share_of_its_oxygens_on_Hf": 0.32}, "Pr": {"effective_coordination_number": 5.57, "oxygen_bond_angstrom": 2.402, "share_of_its_oxygens_on_Si": 0.29, "share_of_its_oxygens_on_Hf": 0.38}}, "Si_O_Si_bridges": 43, "oxygens_on_one_Si": 10, "O_O_bonds": 0}, "structure_from_the_learned_potentials": {"cell_angstrom": [10.5, 10.5, 30.0], "elements": "Si Si O O Si O Si O Si Si O O O O O O Si O O Si O O Si O O O O O Si O O O O Si O O Si Si O O Si O Si Si O O Si Si O O O O O O Si O O O O O O O Si O O Si O Si Si O O Si O O O Hf Hf O Hf Hf O Hf Hf O O O O O O Hf O O O O O O O O O Hf Hf O O O Hf Hf O O O Hf O O O O Hf O Hf O O Hf Hf O Hf Hf Hf Hf O O O O O Hf O Hf O O O O O Hf O O O Hf O O Pr Pr O Mo Pr O O O Mo Mo O O O O O O O O O O O Pr O Mo", "tags": "10101111000111100010000110110000000110011110001110101001110001100001000111221222111212212211122122212112111212222121112212112121112222112121112211111111111111111111111111", "positions_angstrom": [[9.547, 3.872, 11.399], [3.743, 7.962, 6.09], [10.32, 7.635, 12.822], [6.683, 7.696, 7.985], [9.265, 6.849, 11.905], [1.212, 7.62, 9.521], [4.061, 0.255, 11.668], [2.719, 5.622, 9.176], [7.82, 4.75, 7.143], [2.595, 2.684, 7.42], [5.491, 1.182, 6.257], [4.29, 0.486, 13.29], [5.553, 8.018, 12.737], [2.582, 10.056, 11.443], [5.291, 10.032, 10.748], [7.615, 5.301, 8.662], [2.109, 6.927, 8.4], [10.08, 1.79, 8.256], [6.21, 6.872, 10.375], [6.416, 6.373, 8.87], [4.412, 10.348, 8.219], [3.906, 3.559, 7.739], [4.159, 0.345, 6.682], [0.357, 10.428, 15.479], [3.072, 7.604, 13.517], [9.396, 4.462, 6.98], [5.423, 5.444, 12.373], [4.108, 1.498, 10.538], [6.806, 7.455, 6.374], [1.114, 6.364, 7.268], [6.284, 1.548, 8.753], [2.072, 2.208, 8.856], [2.573, 7.153, 5.238], [4.028, 4.717, 8.86], [5.128, 5.672, 8.207], [10.452, 3.595, 10.079], [10.209, 8.267, 9.489], [6.64, 1.864, 7.188], [7.368, 5.939, 6.118], [5.615, 2.914, 12.333], [4.529, 0.243, 14.944], [10.029, 5.394, 11.787], [0.982, 10.394, 11.359], [9.496, 8.738, 6.446], [3.752, 9.564, 5.79], [1.523, 3.654, 6.746], [4.575, 7.773, 14.04], [0.574, 2.216, 9.482], [4.633, 4.155, 10.222], [0.493, 5.216, 5.05], [7.788, 6.67, 12.482], [6.892, 3.44, 6.91], [9.552, 2.945, 12.724], [9.544, 8.254, 8.007], [1.056, 6.641, 5.676], [9.175, 7.44, 10.4], [0.052, 9.649, 10.232], [0.745, 1.395, 10.849], [3.296, 7.754, 7.655], [2.926, 1.389, 6.529], [8.011, 1.134, 6.79], [3.139, 4.155, 12.403], [4.618, 4.13, 11.839], [10.473, 7.84, 5.493], [5.292, 7.533, 5.758], [9.605, 1.288, 6.762], [10.063, 10.273, 6.38], [5.1, 0.639, 9.5], [0.107, 3.94, 6.042], [7.954, 8.522, 5.903], [10.096, 2.412, 5.654], [6.246, 6.77, 11.983], [0.792, 9.253, 21.359], [5.899, 9.228, 21.34], [1.889, 4.042, 23.133], [8.608, 0.541, 24.515], [6.428, 1.048, 17.516], [4.607, 7.547, 22.939], [3.362, 0.543, 24.524], [6.022, 2.292, 23.414], [3.552, 1.886, 20.324], [3.307, 1.876, 17.927], [2.784, 3.665, 20.988], [9.859, 4.045, 22.928], [2.516, 3.169, 16.452], [9.858, 0.544, 22.932], [4.658, 2.296, 24.89], [0.743, 5.789, 21.366], [4.607, 0.547, 22.936], [0.775, 5.793, 23.414], [1.196, 2.347, 21.33], [3.425, 0.7, 16.067], [9.913, 0.528, 19.887], [9.856, 7.544, 22.929], [1.888, 7.545, 23.134], [7.26, 5.461, 16.813], [9.906, 2.296, 24.888], [7.466, 9.294, 24.938], [7.465, 5.789, 24.943], [8.824, 9.604, 18.754], [6.022, 9.293, 23.416], [10.199, 3.219, 16.482], [5.174, 2.722, 17.766], [2.215, 2.293, 24.95], [3.654, 7.8, 20.977], [8.29, 0.908, 21.128], [1.862, 0.575, 18.541], [2.216, 9.294, 24.949], [2.082, 7.439, 19.72], [3.36, 7.543, 24.526], [7.137, 0.543, 23.123], [4.608, 4.051, 22.939], [1.887, 0.543, 23.136], [3.285, 9.784, 20.781], [0.775, 2.293, 23.418], [6.214, 1.925, 21.361], [0.054, 7.495, 20.597], [6.526, 5.785, 21.395], [9.907, 9.289, 24.889], [8.611, 7.54, 24.515], [8.209, 4.609, 21.177], [7.464, 2.291, 24.937], [1.472, 0.491, 20.502], [5.047, 0.473, 20.543], [0.774, 9.292, 23.417], [3.064, 5.848, 18.695], [7.138, 4.043, 23.124], [5.008, 7.472, 19.648], [7.384, 8.156, 18.571], [4.74, 0.324, 18.476], [7.134, 7.541, 23.131], [3.36, 4.043, 24.525], [9.906, 5.79, 24.886], [8.61, 4.04, 24.513], [8.804, 6.375, 20.405], [2.6, 3.783, 19.001], [4.657, 5.794, 24.9], [4.623, 9.101, 15.06], [2.214, 5.794, 24.945], [7.022, 7.632, 20.477], [10.394, 8.407, 18.655], [8.536, 9.02, 20.777], [4.659, 9.296, 24.895], [6.02, 5.791, 23.422], [7.284, 4.299, 19.35], [5.962, 0.769, 15.548], [5.634, 7.459, 16.993], [1.777, 8.961, 17.194], [7.688, 1.134, 13.047], [10.377, 9.088, 14.326], [8.913, 1.483, 15.299], [8.687, 9.204, 14.559], [1.071, 4.934, 14.728], [5.184, 6.643, 14.984], [6.535, 4.228, 17.768], [1.112, 4.238, 16.323], [1.278, 5.551, 17.54], [3.356, 7.372, 17.349], [8.244, 0.121, 17.084], [8.764, 2.741, 20.953], [4.957, 5.246, 17.984], [7.924, 3.801, 11.151], [3.473, 5.552, 20.736], [0.646, 7.858, 15.352], [7.135, 0.482, 19.472], [0.371, 10.202, 12.836], [7.498, 2.748, 17.084], [1.852, 5.957, 12.77], [7.542, 3.464, 14.353], [7.424, 2.814, 12.761]]}, "structure_after_r2SCAN": {"cell_angstrom": [10.5, 10.5, 30.0], "elements": "Si Si O O Si O Si O Si Si O O O O O O Si O O Si O O Si O O O O O Si O O O O Si O O Si Si O O Si O Si Si O O Si Si O O O O O O Si O O O O O O O Si O O Si O Si Si O O Si O O O Hf Hf O Hf Hf O Hf Hf O O O O O O Hf O O O O O O O O O Hf Hf O O O Hf Hf O O O Hf O O O O Hf O Hf O O Hf Hf O Hf Hf Hf Hf O O O O O Hf O Hf O O O O O Hf O O O Hf O O Pr Pr O Mo Pr O O O Mo Mo O O O O O O O O O O O Pr O Mo", "tags": "10101111000111100010000110110000000110011110001110101001110001100001000111221222111212212211122122212112111212222121112212112121112222112121112211111111111111111111111111", "positions_angstrom": [[9.455, 3.791, 11.306], [3.743, 7.962, 6.09], [10.335, 7.572, 12.68], [6.683, 7.696, 7.985], [9.182, 6.833, 11.855], [1.182, 7.584, 9.526], [4.007, 0.146, 11.535], [2.719, 5.624, 9.19], [7.82, 4.75, 7.143], [2.595, 2.684, 7.42], [5.491, 1.182, 6.257], [4.172, 0.332, 13.144], [5.311, 7.878, 12.621], [2.555, 9.937, 11.239], [5.313, 10.004, 10.686], [7.615, 5.301, 8.662], [2.109, 6.927, 8.4], [10.08, 1.79, 8.256], [6.19, 6.851, 10.367], [6.416, 6.373, 8.87], [4.412, 10.348, 8.219], [3.906, 3.559, 7.739], [4.159, 0.345, 6.682], [0.361, 10.276, 15.392], [2.785, 7.513, 13.247], [9.396, 4.462, 6.98], [5.634, 5.246, 12.318], [4.056, 1.438, 10.472], [6.806, 7.455, 6.374], [1.114, 6.364, 7.268], [6.284, 1.548, 8.753], [2.072, 2.208, 8.856], [2.573, 7.153, 5.238], [4.028, 4.717, 8.86], [5.128, 5.672, 8.207], [10.484, 3.593, 10.061], [10.176, 8.233, 9.486], [6.64, 1.864, 7.188], [7.368, 5.939, 6.118], [5.576, 2.725, 12.232], [4.382, 0.026, 14.758], [9.83, 5.329, 11.739], [0.974, 10.337, 11.291], [9.496, 8.738, 6.446], [3.752, 9.564, 5.79], [1.523, 3.654, 6.746], [4.259, 7.587, 13.854], [0.583, 2.198, 9.475], [4.636, 4.111, 10.193], [0.493, 5.216, 5.05], [7.73, 6.804, 12.511], [6.892, 3.44, 6.91], [9.516, 2.83, 12.59], [9.544, 8.254, 8.007], [1.056, 6.641, 5.676], [9.111, 7.388, 10.339], [-0.017, 9.626, 10.205], [0.748, 1.356, 10.826], [3.296, 7.754, 7.655], [2.926, 1.389, 6.529], [8.011, 1.134, 6.79], [3.21, 4.116, 12.388], [4.675, 4.037, 11.809], [10.473, 7.84, 5.493], [5.292, 7.533, 5.758], [9.605, 1.288, 6.762], [10.063, 10.273, 6.38], [5.11, 0.632, 9.475], [0.107, 3.94, 6.042], [7.954, 8.522, 5.903], [10.096, 2.412, 5.654], [6.201, 6.707, 11.968], [0.692, 9.032, 21.01], [5.815, 9.036, 20.992], [1.783, 3.834, 22.773], [8.502, 0.333, 24.155], [6.345, 0.846, 17.232], [4.501, 7.339, 22.58], [3.256, 0.336, 24.165], [5.917, 2.085, 23.054], [3.452, 1.707, 20.07], [3.188, 1.706, 17.588], [2.651, 3.472, 20.656], [9.753, 3.838, 22.569], [2.497, 3.102, 16.105], [9.752, 0.336, 22.573], [4.552, 2.089, 24.531], [0.651, 5.584, 21.003], [4.502, 0.339, 22.577], [0.669, 5.586, 23.055], [1.06, 2.149, 20.986], [3.282, 0.579, 15.818], [9.809, 0.296, 19.546], [9.751, 7.337, 22.57], [1.782, 7.338, 22.775], [7.075, 5.24, 16.386], [9.8, 2.088, 24.529], [7.36, 9.086, 24.579], [7.359, 5.581, 24.584], [8.704, 9.371, 18.411], [5.917, 9.086, 23.057], [10.169, 2.954, 16.192], [5.075, 2.525, 17.43], [2.109, 2.086, 24.59], [3.514, 7.582, 20.627], [8.195, 0.691, 20.784], [1.783, 0.388, 18.251], [2.11, 9.086, 24.589], [1.968, 7.264, 19.339], [3.254, 7.336, 24.167], [7.031, 0.335, 22.763], [4.502, 3.843, 22.579], [1.782, 0.336, 22.777], [3.178, 9.579, 20.444], [0.669, 2.085, 23.058], [6.12, 1.726, 21.013], [-0.083, 7.284, 20.252], [6.386, 5.567, 21.036], [9.801, 9.082, 24.529], [8.506, 7.332, 24.156], [8.062, 4.375, 20.796], [7.358, 2.083, 24.578], [1.355, 0.296, 20.184], [4.922, 0.273, 20.218], [0.668, 9.085, 23.058], [2.926, 5.613, 18.35], [7.032, 3.836, 22.764], [4.89, 7.283, 19.32], [7.264, 7.928, 18.224], [4.626, 0.164, 18.173], [7.028, 7.334, 22.771], [3.254, 3.835, 24.166], [9.8, 5.583, 24.526], [8.505, 3.833, 24.154], [8.682, 6.152, 20.086], [2.473, 3.549, 18.672], [4.551, 5.586, 24.541], [4.347, 8.882, 14.914], [2.108, 5.586, 24.586], [6.902, 7.414, 20.133], [10.262, 8.168, 18.315], [8.447, 8.77, 20.429], [4.553, 9.088, 24.535], [5.914, 5.583, 23.062], [7.211, 4.119, 18.969], [5.845, 0.466, 15.319], [5.5, 7.159, 16.702], [1.691, 8.736, 17.038], [7.717, 0.925, 12.818], [10.392, 8.955, 14.215], [8.89, 1.268, 15.05], [8.692, 9.137, 14.355], [0.902, 4.794, 14.422], [4.817, 6.379, 14.714], [6.423, 4.005, 17.4], [1.014, 4.054, 15.998], [1.12, 5.331, 17.254], [3.247, 7.106, 17.042], [8.15, -0.072, 16.789], [8.666, 2.519, 20.613], [4.852, 5.021, 17.712], [7.864, 3.614, 10.985], [3.335, 5.36, 20.395], [0.541, 7.674, 15.251], [7.04, 0.243, 19.15], [0.442, 10.143, 12.792], [7.413, 2.526, 16.762], [1.703, 5.76, 12.486], [7.523, 3.223, 14.191], [7.39, 2.603, 12.592]]}, "notes_on_the_results": {"known_limit": "Where our DFT code holds a lanthanide's 4f shell in the core, it uses pslibrary's PAW files with an added f projector. That projector was set by agreement with VASP, so a repeat in VASP isn't wholly independent. "}, "run_times": ["melt and quench of 2 cells with the learned potential PET-MAD, 64 runs (170 atoms): 4,188 to 8,327 s each on 4 vCPUs (AMD EPYC).", "r²SCAN relaxation in our DFT code, 128 runs (170 atoms): 178 to 1,289 s each on 16 vCPUs (AMD EPYC, Intel Xeon).", "HSE06 single point in our DFT code, 4 runs (170 atoms): 519 to 1,327 s each on 16 vCPUs (AMD EPYC, Intel Xeon)."]}